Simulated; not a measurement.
{"formula": "C10H8N4S", "space_group": "P3_221", "property": "spin–orbit splittings at the band edges", "method": {"name": "r²SCAN with spin–orbit coupling", "program": "dft", "known_error": "In our tests on 11 semiconductors with no atom heavier than tellurium, r²SCAN's split-off energies were typically 5% under the measured ones (in Carrier and Wei, arXiv:cond-mat/0403409), while its gaps are usually too narrow, and its spin splittings have had only one test against measurement (Sakano et al., arXiv:1205.3005)."}, "notes": ["The bands, and so the gap, were made self-consistent with spin–orbit coupling, with no atom moved.", "Coordinates of k are in the reciprocal axes of the conventional cell.", "The remaining notes are on the crystal's structure and ground state.", "In a crystal of molecules, the gap in r²SCAN+rVV10 was typically 35 to 45% narrower than by G₀W₀ in our tests."], "structure": {"cell": {"a": 7.057, "c": 16.464}, "sites": [["C", "6c", 0.0492, 0.1368, 0.6115], ["C", "6c", 0.0788, 0.8408, 0.3652], ["C", "6c", 0.1535, 0.6622, 0.4803], ["C", "6c", 0.2067, 0.6019, 0.7607], ["C", "6c", 0.3314, 0.6898, 0.3665], ["H", "6c", 0.0402, 0.6746, 0.5211], ["H", "6c", 0.0351, 0.4811, 0.7583], ["H", "6c", 0.1484, 0.2609, 0.5674], ["H", "6c", 0.278, 0.6527, 0.9697], ["N", "6c", 0.1738, 0.7256, 0.401], ["N", "6c", 0.2857, 0.5872, 0.498], ["S", "3a", 0.1474, 0, "2/3"]], "relaxed_in": "r²SCAN+rVV10", "starting_structure": "a measured one from the Crystallography Open Database"}, "values": {"r²SCAN_gap_without_the_coupling_eV": 4.03, "r²SCAN_gap_with_the_coupling_eV": 4.03, "valence_top_at": "Γ", "conduction_bottom_at": "near k = (0.28, 0.03, 0.5)", "valence_spin_splitting_meV": 0, "valence_spin_splitting_coefficient_α_eV_Å": "under 0.05", "conduction_spin_splitting_meV": 0}, "ground_state": {"method": "r²SCAN+rVV10", "program": "dft", "energy_above_hull_meV_per_atom": 264, "magnetic_order": "none"}, "notes_on_the_results": {"notes": ["Without the coupling, the conduction edge at L has three levels within 259 meV. With it, the second pair of levels there lies 196 meV higher than the first, and the third 259 meV higher. The closest fit to one threefold level has a split-off energy of under 1 meV. That doesn't count as a value, since unrelated levels can fit so small an energy by chance.", "Without the coupling, the valence edge isn't a threefold level that lies clear of the other bands, so it gets no split-off energy.", "Spins at the valence edge: the band's two branches lie within 1 meV of each other. Near Γ they have no splitting that is linear in k, or one with a coefficient under 0.05 eV Å.", "Spins at the conduction edge: the band's two branches lie within 1 meV of each other. The edge is a valley away from the k-points at which time reversal makes them meet, so it has no linear coefficient.", "The remaining notes are on the crystal's structure and ground state.", "Its volume ends 7% smaller than in the measured structure from which it began. The calculation leaves out thermal and zero-point expansion."]}, "run_times": {"this_property": ["r²SCAN single point, 2 runs (69 atoms): 19 s (36 k-points) and 26 s (81 k-points) on 16 vCPUs (Intel Xeon).", "r²SCAN single point with band energies, 2 runs (69 atoms, 36 k-points): 33 s (bands at 15 k-points) and 43 s (bands at 24 k-points) on 16 vCPUs (Intel Xeon).", "r²SCAN+SOC single point with band energies (69 atoms, 36 k-points, with a search for the band edges over many further k-points): 3.3 min on 16 vCPUs (Intel Xeon).", "Together these used 85 vCPU-minutes."]}}